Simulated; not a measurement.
{"formula": "HfVInC", "space_group": "P6_3mc", "property": "optical response and colour of a metal", "method": {"name": "r²SCAN", "program": "dft", "known_error": "In our tests on 21 metals, its reflectance near 633 nm missed the measured one by 4 percentage points in the median, but by 19 to 28 in copper, TiN and AuAl₂, and in an earlier test by 38 in VN."}, "notes": ["The spectrum is that of independent particles, without local fields or spin–orbit coupling. The free electrons' damping isn't calculated, but taken as 0.1 eV. The transitions between bands are smeared by 0.1 eV, and their lifetimes, which would smooth peaks and dips, are left out.", "A reflectance is a flat surface's at normal incidence, and the colour is that of its mirror reflection in daylight. They and ε are means over polarisations. The film is free-standing and has that mean ε, and the sunlight is AM1.5G. The sphere is far smaller than the wavelength, and a value for a range is a mean over photon energy.", "These are the figures of the magnetic order that is given, and can change much with that order. The plasma energy and colour can be far off if the moments are false.", "The lowest plasmon is taken as the first energy at which ε₁ rises through zero with an ε₂ under 2, or under 5 if that zero is sharp. The strongest peak of energy loss can lie far higher. Over 8 eV ε₁ often grazes zero, so the plasmon can be many eV wide, and another zero could have counted. Its energy hasn't been tested against measurement.", "The remaining notes are on the crystal's structure and ground state.", "r²SCAN can give a metal moments that are too large, or that the real one lacks, and can choose the wrong order."], "caution": "The crystal's structure or ground state is in some doubt; see the notes after the results.", "structure": {"cell": {"a": 3.184, "c": 14.132}, "sites": [["Hf", "2b", "1/3", "2/3", 0], ["V", "2b", "1/3", "2/3", 0.3406], ["In", "2b", "1/3", "2/3", 0.6791], ["C", "2a", 0, 0, 0.4099]], "relaxed_in": "r²SCAN", "starting_structure": "a calculated one from the Open Quantum Materials Database"}, "values": {"unscreened_plasma_energy_of_free_electrons_eV": 2.72, "least_unscreened_plasma_energy_over_polarisations_eV": 1.22, "polarisation_of_plasmon_and_onset": "across c", "lowest_plasmon_eV": 16.49, "interband_onset_eV": null, "reflectance_percent": {"450 nm": 45, "550 nm": 53, "633 nm": 52, "650 nm": 52}, "permittivity_at_633_nm": {"ε1": 6.3, "ε2": 23}, "interband_ε2": {"0.5 eV": 30, "0.75 eV": 30, "1 eV": 27, "1.25 eV": 25, "1.5 eV": 28, "2 eV": 23, "3 eV": 12, "5 eV": 13}, "colour_CIELAB": {"L*": 78, "a*": -2, "b*": 7, "C*": 7}, "sunlight_absorbed_by_an_opaque_piece_percent": 47, "daylight_through_a_10_nm_film_percent": 22, "width_of_hyperbolic_range_eV": 0.1, "absorption_of_a_small_sphere_in_water_um2_per_um3": {"400 to 700 nm": 14, "700 to 1350 nm": 4.2}, "mean_interband_ε2_from_800_to_2500_nm": 28}, "ground_state": {"method": "r²SCAN", "program": "dft", "energy_above_hull_meV_per_atom": 68, "magnetic_order": "antiferromagnetic", "kind_of_order_is_decided_in_this_method": false}, "notes_on_the_results": {"notes": ["The free electrons' plasma energy is 2.72 eV (3.2 across c and 1.2 along c). The plasmon is given for light polarised across c, where the crystal conducts best. That polarisation's ε₁ first rises through zero at 0.56 eV, but with an ε₂ of 35 that is too damped to count as a plasmon. The lowest zero that is sharp, or has little loss, is the plasmon at 16.49 eV.", "Up to 8 eV, the mean ε₂ of the transitions between bands has a local peak of 15 at 4.4 eV. For light polarised across c, the ε₂ of the transitions between bands is already over 1 at 0.3 eV, the lowest energy that is looked at, so no onset is given. A clear window, in which it stays under 1 just above the plasmon, is looked for only where the plasmon lies under 5 eV.", "Between 0.5 and 5 eV, a small sphere of it in water absorbs with its most prominent peak at 3.48 eV, where its cross-section for each volume is 26 μm² per μm³ and ε is 1.6 + 9.5i for the polarisation that absorbs most. By 5 eV that cross-section has risen further, to 40. The sphere's plasmon needs ε₁ near −3.5 and a small ε₂.", "From 0.3 eV, the lowest energy that is looked at, to 0.40 eV the crystal is hyperbolic: ε₁ is negative for one polarisation and positive for another, and in both larger in size than ε₂. The loss matters least at 0.32 eV, where ε is −91 + 72i across c and 34 + 27i along c. Its upper end is set by the negative ε₁, and just beyond it ε is −38 + 39i across c.", "The remaining notes are on the crystal's structure and ground state.", "The magnetic order is undecided, since the lowest states are too close to rank with confidence."]}, "run_times": {"this_property": ["r²SCAN single point with independent-particle optics (8 atoms, 1,024 k-points, 115 bands, k·p interpolation between the k-points, spin-polarised): 73 s on 16 vCPUs (Intel Xeon)."]}}